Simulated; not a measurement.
{"step": "Ir(MeCp)(cod)* → Ir(cyclo[C(CH2)CHCHCHCH])(cod)* + H*", "abbreviations": {"MeCp": "methylcyclopentadienyl, C6H7", "cod": "1,5-cyclooctadiene, C8H12"}, "face": "Ir(100)", "about": "Part of a network of reactions for the thermal atomic layer deposition of Ir on itself. The slab was cut from the crystal at rev-vdW-DF2's lattice (a = 3.859 Å), and is 7.7 Å thick, with its lowest 60% of atoms held. In rev-vdW-DF2 its surface energy is 22% above that of the lowest face that was tried, (111). In rev-vdW-DF2's tests of this slab with Cl, CO and an adatom, a finer k-mesh than the energies' moved an energy of adsorption by up to 0.009 eV (0.5%), a wider cell (where the site was the same) by 0.02 eV (0.9%), and more held layers by 0.06 eV (3.3%), where the percentages are of those energies' mean size. This face is as it was cut. A real clean Ir(100) takes on a denser, nearly hexagonal top layer, which many adsorbates undo, and which wasn't calculated.", "method": "Plane-wave PAW DFT in our DFT code. rev-vdW-DF2 made the structures and vibrations, from starts that learned potentials proposed, and r²SCAN+rVV10, optB88-vdW and RPBE are single points on those structures. optB88-vdW is close kin to rev-vdW-DF2, so their agreement shows little, and RPBE has no dispersion, so it binds large fragments too weakly. A star marks what is adsorbed. Each fragment is alone in its cell on a clean face, where a film that grows is crowded and rough. Energies are electronic, with no zero-point energy unless they say so. The slab is Ir125, with its lowest 75 atoms held, in a cell of 1.86 nm² by 30 Å, with a dipole correction. Its k-mesh is 2×2 shifted for structures and 3×3 shifted for energies, which are extrapolated from a Gaussian smearing of 0.2 eV. Each energy had a search for lower electronic states. rev-vdW-DF2's also tested for a magnet, and the other methods have spin only where it found one. Wavenumbers are with the slab held still, so by the reduced mass the stretch of a bond to one of its atoms is too low, by up to about half where that atom is much the lighter. Reactants and products are each at their lowest found, and apart, from runs that aren't among those timed here. For a metal complex that any cycle doses, a whole silane, H2, O2, O3 and N2O, that is only among the forms in which it lands from the gas. Free molecules and solids were relaxed in rev-vdW-DF2 too, in cells and meshes of their own, and each method has one cutoff for them and the slab. Atoms count as bonded within 1.22 times the sum of their covalent radii plus 0.1 Å, and hollows of different stacking aren't told apart.", "search": "The learned potential PET-MAD began 18 scans and 40 guesses with the bonds half made, and refined the lowest, which it also tried at 24 other places. Another learned potential climbed from 32 copies of the lowest tops. DFT tried 3 of the lowest paths, and a lower one may exist. Moves between sites and conformers are taken to be faster than the step. One calculator jumped between all these structures, which is the likely cause of any warning on its trajectory's energy.", "known_errors": ["Against 15 barriers of small molecules on Ru, Rh, Ir and NiAl, derived from measurements (three are those of functionals that match molecular beams, one of them RPBE), the mean absolute error was 0.41 eV (46% of the mean size) in rev-vdW-DF2, 0.50 (55%) in r²SCAN+rVV10, 0.35 (39%) in optB88-vdW and 0.16 (18%) in RPBE. On average rev-vdW-DF2 put the 7 from the gas 0.56 eV (77%) too low, the 5 splittings on the surface 0.29 eV (31%) too low and the 3 recombinations 0.28 eV (22%) too high. In rev-vdW-DF2, 29 differences between them of over 0.2 eV (0.87 on average) were 58% off, and 86% had the right sign. So rev-vdW-DF2 missed our pass mark (0.2 eV and 25%, with differences under 50% off and 85% right in sign). RPBE met it. Trends between faces are barely tested. No measured case had a halogen, a precursor or a large ligand, or was on Mo or a silicide.", "In all 26 whole reactions that were checked against tabulated enthalpies (of metal halides, carbonyls and RuO₄), all four methods put the way from the gaseous precursor to the film too far uphill, by a mean 1.6 to 1.9 eV a molecule (47% to 57% of the mean size). Their spread doesn't show this error, and how it's shared among the steps is unknown.", "A random 162 steps were searched again on PET-MAD alone, about three times as hard and from another seed. In rev-vdW-DF2 its top was over 0.1 eV lower (about 14% of a typical barrier) in 24, and that much higher in 11. Only 10 of the lower ones were converged saddles that lead to the products, and those were at most 0.5 eV lower.", "As a test of the program alone, VASP made r²SCAN+rVV10 single points on the same structures for 1099 steps of smaller fragments without spin. Its barriers differed from our DFT code's by a mean 0.004 eV (0.6% of their mean size), and by at most 0.03."], "outcome": "The top is a saddle that was converged on DFT's forces, with a negative curvature along its mode. DFT relaxations from its two sides gave the structures before and after it. Those could stop at 0.05 eV/Å, so either may be a shelf and no true minimum.", "top_above_the_reactants_eV": {"r²SCAN+rVV10": 0.55, "optB88-vdW": 0.61, "RPBE": 0.63}, "top_above_the_free_molecule_eV": {"r²SCAN+rVV10": -1.56, "optB88-vdW": -1.1, "RPBE": 0.73, "signs": "differ, but only by RPBE's"}, "reaction_energy_eV": {"rev-vdW-DF2": -3.54, "r²SCAN+rVV10": -4.02, "optB88-vdW": -3.28, "RPBE": -1.94, "range": "2.08 eV, 65% of their mean size (0.74 eV without RPBE)", "signs": "agree"}, "rates": {"about": "By transition-state theory, at kT/h over the highest in free energy of the top and the two sides, with no tunnelling, diffusion or count of equivalent paths. Where two fragments meet, a constant is per site, and is to be multiplied by both coverages. The adsorbate's atoms vibrate harmonically on a rigid slab, with imaginary modes and those under 50 cm⁻¹ raised to that, which understates the entropy of what is loosely bound.", "°C": [200, 300, 400], "forward": {"rev-vdW-DF2_zero_point_change_to_the_top_eV": -0.11, "rev-vdW-DF2_prefactor_over_the_top_at_300_°C_per_s": "5.2e+12", "log10_rate_constant_per_s": {"rev-vdW-DF2": [7.9, 8.8, 9.4], "r²SCAN+rVV10": [8.0, 8.9, 9.5], "optB88-vdW": [7.4, 8.3, 9.0], "RPBE": [7.1, 8.1, 8.8], "range": [0.9, 0.8, 0.7], "range_without_RPBE": [0.6, 0.6, 0.5]}}, "backward": {"rev-vdW-DF2_zero_point_change_to_the_top_eV": 0.1, "rev-vdW-DF2_prefactor_over_the_top_at_300_°C_per_s": "4.7e+14", "log10_rate_constant_per_s": {"rev-vdW-DF2": [-30.2, -22.3, -16.7], "r²SCAN+rVV10": [-35.1, -26.3, -20.2], "optB88-vdW": [-27.9, -20.4, -15.1], "RPBE": [-13.8, -8.8, -5.2], "range": [21.3, 17.5, 15.0], "range_without_RPBE": [7.2, 5.9, 5.1]}}, "from_the_gas": {"about": "Of an ideal gas that is trapped at every collision, and then either leaves or takes this step, on 15 sites a nm².", "collisions_per_site_and_s_at_10_Pa": [4100.0, 3800.0, 3500.0], "log10_chance_per_collision": {"rev-vdW-DF2": [0.0, 0.0, 0.0], "r²SCAN+rVV10": [0.0, 0.0, 0.0], "optB88-vdW": [0.0, 0.0, 0.0], "RPBE": [-12.1, -10.9, -10.0], "range": [12.1, 10.9, 10.0], "range_without_RPBE": [0.0, 0.0, 0.0]}}}, "in_rev-vdW-DF2": {"apart": {"Ir(MeCp)(cod)*": "C to 1 Ir (×3)", "Ir(cyclo[C(CH2)CHCHCHCH])(cod)*": "Ir to 4 Ir; C to 1 Ir (×6); H to 1 Ir", "H*": "H to 2 Ir"}, "along_the_path": {"before": {"eV_against_the_top_on_the_structures_mesh": -0.32, "parting_C2–H5_Å": 1.11, "bonded": "C to 1 Ir (×2)"}, "top": {"eV_against_the_top_on_the_structures_mesh": 0.0, "parting_C2–H5_Å": 1.32, "bonded": "C to 1 Ir (×3); H to 1 Ir"}, "after": {"eV_against_the_top_on_the_structures_mesh": -0.69, "parting_C2–H5_Å": 2.21, "bonded": "C to 1 Ir (×3); H to 2 Ir"}}, "at_the_top": {"bonds_to_the_slab_Å": {"C2–Ir(s)": [2.41], "H5–Ir(s)": [1.76], "C9–Ir(s)": [2.26], "C13–Ir(s)": [2.26]}, "own_bonds_Å": {"C2–H5": 1.32, "Ir1–C6": 2.36, "C2–C6": 1.47, "Ir1–C7": 2.21, "C6–C7": 1.43, "Ir1–C9": 2.39, "C7–C9": 1.48, "Ir1–C11": 2.19, "C9–C11": 1.47, "Ir1–C13": 2.46, "C6–C13": 1.47, "C11–C13": 1.47, "Ir1–C15": 2.15, "Ir1–C17": 2.15, "C15–C17": 1.43, "C17–C19": 1.51, "C19–C22": 1.54, "Ir1–C25": 2.13, "C22–C25": 1.52, "Ir1–C27": 2.11, "C25–C27": 1.44, "C27–C29": 1.51, "C15–C32": 1.52, "C29–C32": 1.54}, "bader_charge_e": 0.3, "bader_charges_e": {"Ir1": 0.49, "C2": -0.08, "C6": -0.06, "C7": -0.14, "C9": -0.13, "C11": -0.14, "C13": -0.12, "C15": -0.09, "C17": -0.08, "C19": 0.06, "C22": 0.05, "C25": -0.09, "C27": -0.07, "C29": 0.06, "C32": 0.05}, "work_function_eV": {"clean": 5.81, "with_it": 4.28}, "d_band_centre_of_the_bonded_atoms_when_clean_eV": -2.03, "largest_move_of_a_slab_atom_Å": 0.1, "wavenumbers_cm-1": "414i 23 30 47 54 59 75 97 135 157 164 176 249 251 278 305 313 319 322 375 385 399 425 465 486 500 516 580 606 676 684 748 761 771 783 795 805 815 821 831 857 858 877 881 883 893 950 956 961 963 983 986 989 997 1059 1072 1079 1119 1142 1155 1162 1166 1195 1202 1212 1217 1265 1272 1280 1284 1311 1313 1315 1344 1349 1391 1404 1418 1423 1432 1441 1442 1467 1684 2906 2909 2945 2954 2961 2963 2965 2986 2993 2998 3004 3013 3020 3057 3059 3059 3066 3089"}}, "notes": ["Ir(MeCp)(cod)* is taken as it lands from the gas, with no full bond from its Ir to the slab. A form with one may be much lower, and may be the one in which it lands on another face.", "Whatever has over nine atoms other than H is in a wider cell than the rest. Each energy is taken against its own cell's clean slab."], "doubts": ["Some of these results are doubtful; see the notes after them."], "notes_on_the_results": {"doubts": ["Ir(cyclo[C(CH2)CHCHCHCH])(cod)* has a ring that lies on the slab, and holds its Ir by only one carbon, so it's well on the way to splitting."]}, "run_times": ["a search for a fragment's poses with the learned potential PET-MAD (159 atoms): 2,670 s on 16 vCPUs (Intel Xeon).", "a search for a step's saddles with the learned potential PET-MAD (159 atoms): 3,203 s on 16 vCPUs (Intel Xeon).", "rev-vdW-DF2 search for a saddle and its ends in our DFT code, with the learned potential PET-MAD choosing the steps, 2 runs (159 atoms): 3,065 to 38,103 s each on 16 vCPUs (Intel Xeon).", "rev-vdW-DF2 relaxation of a slab in our DFT code (125 atoms): 186 s on 16 vCPUs (Intel Xeon).", "a run of our DFT code that needed more memory, 2 runs (125 to 159 atoms): 231 to 407 s each on 16 vCPUs (AMD EPYC, Intel Xeon).", "rev-vdW-DF2 single point on a slab in our DFT code, with a search for lower electronic states, 2 runs (125 to 159 atoms): 959 to 1,353 s each on 32 vCPUs (AMD EPYC, Intel Xeon).", "r²SCAN+rVV10 single point on a slab in our DFT code, with a search for lower electronic states, 2 runs (125 to 159 atoms): 634 to 1,051 s each on 16 vCPUs (AMD EPYC, Intel Xeon).", "optB88-vdW single point on a slab in our DFT code, with a search for lower electronic states, 2 runs (125 to 159 atoms): 213 to 636 s each on 16 vCPUs (AMD EPYC, Intel Xeon).", "RPBE single point on a slab in our DFT code, with a search for lower electronic states, 2 runs (125 to 159 atoms): 152 to 497 s each on 16 vCPUs (AMD EPYC, Intel Xeon).", "rev-vdW-DF2 single point on a slab in our DFT code, with a search for lower electronic states (125 atoms): 294 s on 16 vCPUs (Intel Xeon).", "searches for saddles and their ends with a learned potential, and not DFT (159 atoms): 28 s on one shared H100.", "rev-vdW-DF2 force constants of an adsorbate by finite differences in our DFT code, 6 runs (159 atoms): 1,837 to 5,685 s each on 16 vCPUs (AMD EPYC, Intel Xeon)."]}